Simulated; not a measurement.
{"formula": "C26H32N4NiO4P2S4", "space_group": "P-1", "property": "electric field gradients and quadrupole couplings", "method": {"name": "r²SCAN+rVV10", "program": "our DFT code", "known_error": "In our tests on 74 crystals, none a known magnet or with a U, 83 quadrupole couplings lay typically 10% from the measured ones, but small ones can be far off, and in four salts with nearly degenerate d orbitals Fe's Mössbauer splittings were mostly 1.6 to 3 times too large."}, "notes": ["The gradients are for atoms at rest. Vzz is the tensor's principal value of largest size. A coupling is the size of eQVzz/h, for the isotope's tabulated quadrupole moment Q (Stone, IAEA, INDC(NDS)-0833, 2021). A site's number counts its element's sites in the structure's order.", "The gradient at Ni is less sure than the known error says. In our repeats of gradients over 0.3 × 10²¹ V/m² that passed our other checks, our DFT code's and VASP's sizes differed by over a quarter at 17 of 48 sites of Ni and 12 of 44 of Ir, against 4% of all others.", "The gradients are those of the magnetic state, whose order, uneven filling of the orbitals or slight distortion can give a site a gradient or an asymmetry that the structure's symmetry forbids. Where it makes a site's atoms differ, the largest is given. An NQR line leaves out the hyperfine field of that order, which would split it.", "Our tests had no ²H, and no ¹⁴N in a molecule. Where water or a CH₃, NH₃ or NH₄ group turns, a measured coupling is an average, and can be far smaller.", "The remaining notes are on the crystal's structure and ground state.", "Without a U, the gap in r²SCAN+rVV10 of a compound with moments on an open d shell can be several times too narrow.", "r²SCAN+rVV10 can choose the wrong magnetic order, or give one to a crystal that really has none."], "caution": "Some of these results are doubtful; see the notes after them.", "structure": {"cell": {"a": 8.142, "b": 10.134, "c": 10.84, "alpha": 63.61, "beta": 84.86, "gamma": 72.06}, "sites": [["N", "2i", 0.0577, 0.1216, 0.0927], ["N", "2i", 0.178, 0.3951, 0.2447], ["H", "2i", 0.0413, 0.8997, 0.3941], ["H", "2i", 0.1253, 0.551, 0.8721], ["H", "2i", 0.0977, 0.1078, 0.4668], ["H", "2i", 0.0961, 0.5003, 0.2273], ["H", "2i", 0.1443, 0.4668, 0.5003], ["H", "2i", 0.1841, 0.718, 0.9613], ["H", "2i", 0.1642, 0.9584, 0.6392], ["H", "2i", 0.2696, 0.6718, 0.4505], ["H", "2i", 0.2986, 0.3698, 0.2825], ["H", "2i", 0.3069, -0.0229, 0.1566], ["H", "2i", 0.3028, 0.8693, 0.4853], ["H", "2i", 0.3908, 0.1312, 0.2479], ["H", "2i", 0.3946, 0.2157, 0.9068], ["H", "2i", 0.4771, 0.5743, 0.1435], ["H", "2i", 0.487, 0.1207, 0.4933], ["H", "2i", 0.4856, 0.7757, 0.4182], ["Ni", "1a", 0, 0, 0], ["C", "2i", 0.0257, 0.655, 0.8632], ["C", "2i", 0.0585, 0.748, 0.9133], ["C", "2i", 0.0927, 0.0793, 0.5763], ["C", "2i", 0.1392, 0.3057, 0.197], ["C", "2i", 0.2138, 0.0819, 0.1529], ["C", "2i", 0.2237, 0.4578, 0.5805], ["C", "2i", 0.2572, 0.328, 0.7083], ["C", "2i", 0.2599, 0.1677, 0.2055], ["C", "2i", 0.2956, 0.5751, 0.5518], ["C", "2i", 0.3657, 0.317, 0.8078], ["C", "2i", 0.402, 0.5636, 0.6523], ["C", "2i", 0.438, 0.4338, 0.7802], ["C", "2i", 0.4407, 0.8074, 0.5021], ["P", "2i", 0.1578, 0.1802, 0.7446], ["O", "2i", 0.1701, 0.1784, 0.596], ["O", "2i", 0.4761, 0.6741, 0.6325], ["S", "2i", 0.0918, 0.7583, 0.2136], ["S", "2i", 0.2879, 0.9787, 0.8939]], "relaxed_in": "r²SCAN+rVV10", "starting_structure": "a measured one from the Crystallography Open Database"}, "values": {"sites": {"N1": {"Vzz_1e21_V_per_m2": -5.01, "asymmetry": 0.38, "Vzz_axis": "at 58° to its shortest bond (to C)", "isotope": "14N", "quadrupole_coupling_size_MHz": 2.48, "highest_NQR_line_MHz": 2.09}, "N2": {"Vzz_1e21_V_per_m2": -8.11, "asymmetry": 0.23, "Vzz_axis": "at 86° to the line to its nearest atom, an H", "isotope": "14N", "quadrupole_coupling_size_MHz": 4.01, "highest_NQR_line_MHz": 3.24}, "H1": {"Vzz_1e21_V_per_m2": 2.7, "asymmetry": 0.09, "isotope": "2H", "quadrupole_coupling_size_MHz": 0.187, "highest_NQR_line_MHz": 0.144}, "H2": {"Vzz_1e21_V_per_m2": 2.87, "asymmetry": 0.09, "isotope": "2H", "quadrupole_coupling_size_MHz": 0.198, "highest_NQR_line_MHz": 0.153}, "H3": {"Vzz_1e21_V_per_m2": 2.75, "asymmetry": 0.09, "isotope": "2H", "quadrupole_coupling_size_MHz": 0.19, "highest_NQR_line_MHz": 0.147}, "H4": {"Vzz_1e21_V_per_m2": 3.57, "asymmetry": 0.18, "isotope": "2H", "quadrupole_coupling_size_MHz": 0.247, "highest_NQR_line_MHz": 0.196}, "H5": {"Vzz_1e21_V_per_m2": 2.84, "asymmetry": 0.05, "isotope": "2H", "quadrupole_coupling_size_MHz": 0.196, "highest_NQR_line_MHz": 0.15}, "H6": {"Vzz_1e21_V_per_m2": 2.86, "asymmetry": 0.08, "isotope": "2H", "quadrupole_coupling_size_MHz": 0.198, "highest_NQR_line_MHz": 0.152}, "H7": {"Vzz_1e21_V_per_m2": 2.68, "asymmetry": 0.08, "isotope": "2H", "quadrupole_coupling_size_MHz": 0.185, "highest_NQR_line_MHz": 0.143}, "H8": {"Vzz_1e21_V_per_m2": 2.84, "asymmetry": 0.07, "isotope": "2H", "quadrupole_coupling_size_MHz": 0.197, "highest_NQR_line_MHz": 0.151}, "H9": {"Vzz_1e21_V_per_m2": 3.46, "asymmetry": 0.19, "isotope": "2H", "quadrupole_coupling_size_MHz": 0.239, "highest_NQR_line_MHz": 0.191}, "H10": {"Vzz_1e21_V_per_m2": 2.81, "asymmetry": 0.07, "isotope": "2H", "quadrupole_coupling_size_MHz": 0.194, "highest_NQR_line_MHz": 0.149}, "H11": {"Vzz_1e21_V_per_m2": 2.75, "asymmetry": 0.08, "isotope": "2H", "quadrupole_coupling_size_MHz": 0.19, "highest_NQR_line_MHz": 0.146}, "H12": {"Vzz_1e21_V_per_m2": 2.88, "asymmetry": 0.09, "isotope": "2H", "quadrupole_coupling_size_MHz": 0.199, "highest_NQR_line_MHz": 0.153}, "H13": {"Vzz_1e21_V_per_m2": 2.79, "asymmetry": 0.06, "isotope": "2H", "quadrupole_coupling_size_MHz": 0.193, "highest_NQR_line_MHz": 0.147}, "H14": {"Vzz_1e21_V_per_m2": 2.9, "asymmetry": 0.07, "isotope": "2H", "quadrupole_coupling_size_MHz": 0.2, "highest_NQR_line_MHz": 0.154}, "H15": {"Vzz_1e21_V_per_m2": 2.81, "asymmetry": 0.1, "isotope": "2H", "quadrupole_coupling_size_MHz": 0.194, "highest_NQR_line_MHz": 0.151}, "H16": {"Vzz_1e21_V_per_m2": 2.68, "asymmetry": 0.08, "isotope": "2H", "quadrupole_coupling_size_MHz": 0.185, "highest_NQR_line_MHz": 0.143}, "Ni": {"Vzz_1e21_V_per_m2": -5.45, "asymmetry": 0.37, "isotope": "61Ni", "quadrupole_coupling_size_MHz": 21.4, "highest_NQR_line_MHz": 10.9}, "C1": {"Vzz_1e21_V_per_m2": 1.59, "asymmetry": 0.43}, "C2": {"Vzz_1e21_V_per_m2": 3.04, "asymmetry": 0.78}, "C3": {"Vzz_1e21_V_per_m2": 4.81, "asymmetry": 0.03}, "C4": {"Vzz_1e21_V_per_m2": 3.4, "asymmetry": 0.82}, "C5": {"Vzz_1e21_V_per_m2": 3.07, "asymmetry": 0.75}, "C6": {"Vzz_1e21_V_per_m2": 3.23, "asymmetry": 0.1}, "C7": {"Vzz_1e21_V_per_m2": 1.56, "asymmetry": 0.77}, "C8": {"Vzz_1e21_V_per_m2": 1.42, "asymmetry": 0.47}, "C9": {"Vzz_1e21_V_per_m2": 2.27, "asymmetry": 0.27}, "C10": {"Vzz_1e21_V_per_m2": 3.31, "asymmetry": 0.17}, "C11": {"Vzz_1e21_V_per_m2": -3.77, "asymmetry": 0.08}, "C12": {"Vzz_1e21_V_per_m2": 2.04, "asymmetry": 0.33}, "C13": {"Vzz_1e21_V_per_m2": 4.67, "asymmetry": 0.03}, "P": {"Vzz_1e21_V_per_m2": 4.95, "asymmetry": 0.48}, "O1": {"Vzz_1e21_V_per_m2": 15.6, "asymmetry": 0.73, "isotope": "17O", "quadrupole_coupling_size_MHz": 9.67, "highest_NQR_line_MHz": 2.67}, "O2": {"Vzz_1e21_V_per_m2": 17.0, "asymmetry": 0.72, "isotope": "17O", "quadrupole_coupling_size_MHz": 10.5, "highest_NQR_line_MHz": 2.91}, "S1": {"Vzz_1e21_V_per_m2": 16.7, "asymmetry": 0.38, "isotope": "33S", "quadrupole_coupling_size_MHz": 28.1, "highest_NQR_line_MHz": 14.4}, "S2": {"Vzz_1e21_V_per_m2": 16.6, "asymmetry": 0.41, "isotope": "33S", "quadrupole_coupling_size_MHz": 27.8, "highest_NQR_line_MHz": 14.3}}}, "ground_state": {"method": "r²SCAN+rVV10", "program": "our DFT code", "energy_above_hull_meV_per_atom": 200, "magnetic_order": "ferromagnetic", "kind_of_order_is_decided_in_this_method": false}, "notes_on_the_results": {"notes": ["By Löwdin's projections, N1's p orbital along the axis of Vzz holds 1.53 electrons, and the two across it 1.23 each on average; N2's p orbital along the axis of Vzz holds 1.69 electrons, and the two across it 1.28 each on average. These counts move charge from anions to cations, so they compare only between sites with like neighbours, and to about 0.03 electron. In our tests such counts followed large changes of a gradient, but not always those of about 10%.", "Where the asymmetry is near 1, Vzz's sign and axis say little.", "The remaining notes are on the crystal's structure and ground state.", "Its volume ends 6% smaller than in the measured structure from which it began. The calculation leaves out thermal and zero-point expansion.", "The magnetic order is undecided, since the lowest states are too close to rank with confidence. The spins lie 8.1 Å or more apart and hardly couple, so they would be paramagnetic at all but the lowest temperatures."]}, "run_times": {"this_property": ["Our DFT code, r²SCAN+rVV10 single point with electric field gradients (73 atoms, 64 k-points, spin-polarised): 2.4 min on 16 vCPUs (Intel Xeon).", "Our DFT code, r²SCAN+rVV10 single point (73 atoms, 64 k-points, spin-polarised): 3.4 min on 16 vCPUs (Intel Xeon).", "Together these used 92 vCPU-minutes."]}}